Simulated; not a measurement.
{"formula": "Cs2HgMnCl6", "space_group": "Fm-3m", "property": "altermagnetism and spin splitting", "method": {"name": "r²SCAN+U+rVV10 (U = 1.7 eV on Mn)", "program": "dft", "known_error": "Its classing of a given order agreed with a second analysis for all 137 antiferromagnets in our tests, so it is as sure as the calculated order and structure."}, "notes": ["The values leave out spin–orbit coupling.", "The remaining notes are on the crystal's structure and ground state.", "In our tests on five chlorides and bromides, the gap in r²SCAN with a U was up to 1.5 eV too narrow.", "r²SCAN+U+rVV10 can choose the wrong magnetic order, or give one to a crystal that really has none."], "values": {"is_altermagnet": false, "largest_spin_moment_within_a_sphere_μB": 4.44}, "structure": {"cell": {"a": 10.358}, "sites": [["Cs", "8c", 0.25, 0.25, 0.25], ["Hg", "4a", 0, 0, 0], ["Mn", "4b", 0.5, 0.5, 0.5], ["Cl", "24e", 0.257, 0, 0]], "relaxed_in": "r²SCAN+U+rVV10 (U = 1.7 eV on Mn)", "starting_structure": "a calculated one from the Alexandria database"}, "ground_state": {"method": "r²SCAN+U+rVV10", "program": "dft", "energy_above_hull_meV_per_atom": 7, "magnetic_order": "antiferromagnetic"}, "notes_on_the_results": {"notes": ["In the calculated order, spins are opposed in 2/3 of the Mn–Mn pairs at 7.32 Å and in none at 10.36 Å. The real crystal's pattern can be another.", "It isn't an altermagnet, since a translation takes one spin's atoms to the other's, which makes the two spins' bands the same at every k-point. None of the orders that were searched is one.", "The remaining notes are on the crystal's structure and ground state.", "The crystal's relaxation began in space group I4/mmm with 10 atoms in the primitive cell, and ended within 0.03 Å of the higher symmetry of space group Fm-3m."]}}